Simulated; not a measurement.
{"formula": "Gd3MnGaS7", "space_group": "P6_3", "property": "lattice thermal conductivity", "of": {"temperature_K": 300}, "method": {"name": "the phonons' Boltzmann equation with three-phonon, four-phonon and isotope scattering but none by spins, and wave-like tunnelling between branches, on forces from r²SCAN", "program": "The DFT code, phono3py 4.13 and FourPhonon 1.3, with our own scripts for the force constants", "known_error": "In our test of r²SCAN near 300 K on 44 crystals that are bonded in three dimensions, it lay typically 13% above single crystals' measured values and 50% above polycrystals', and one in ten was off by a factor of 2. None of those was a metal or a magnet, or held hydrogen."}, "notes": ["The crystal is taken as perfectly ordered, and any mixing of its elements on one kind of site, as in a solid solution, would usually lower the conductivity, and greatly if their masses differ widely.", "The conductivity is a mean over directions, for the perfect lattice as it is at 0 K, whether or not that survives to this temperature.", "The force constants were fitted to the forces in 30 randomly displaced supercells, with Born charges found by perturbation theory with PBEsol+U, on the crystal as relaxed in that, with a U of 3.9 eV on Mn.", "The strongest bonds set the cubic forces' share, which says little of a loosely held atom.", "The carriers' medians are weighted by the heat that each mode carries, and that of the free path needn't be the product of the other two. These medians follow whichever modes still carry the heat, so more scattering can raise them.", "Branches are counted from the lowest at each wavevector.", "The phonons' mesh has 225 wavevectors, and a listed mode's share of the heat is that of all its equivalent wavevectors together. The modes nearest Γ also stand for the longer waves that the mesh misses, so their shares, and those of the lowest frequencies, depend on the mesh.", "Tunnelling between branches is in the conductivity, and is left out of the shares of the heat and of the medians.", "An element's sites are numbered in the order in which the structure lists them.", "The heat capacity and the diffusivity too are the vibrations' alone.", "Wavevectors q are in the reciprocal axes of the conventional cell.", "The remaining notes are on the crystal's structure and ground state.", "r²SCAN can choose the wrong magnetic order, or give one to a crystal that really has none."], "caution": "The crystal's structure or ground state is in some doubt; see the notes after the results.", "values": {"conductivity_W_per_m_K": 1.7, "conductivity_by_axis_W_per_m_K": {"a": 1.5, "b": 1.5, "c": 2.3}, "isotopically_pure_conductivity_W_per_m_K": 1.8, "conductivity_in_100_nm_grains_W_per_m_K": 1.2, "conductivity_by_axis_within_one_100_nm_grain_W_per_m_K": {"a": 1.0, "b": 1.0, "c": 1.6}, "frequency_below_which_heat_is_carried_in_100_nm_grains_cm-1": {"50%": 39, "90%": 100}, "percent_of_heat_by_the_lowest_three_branches_in_100_nm_grains": 73, "lattice_thermal_diffusivity_mm2_per_s": 0.97, "isochoric_heat_capacity_MJ_per_m3_K": 1.8, "heat_carriers": {"median_free_path_nm": 44, "median_speed_km_per_s": 2.3, "median_lifetime_ps": 16, "percent_of_heat_capacity_that_carries_half_the_heat": 0.4}, "frequency_below_which_heat_is_carried_cm-1": {"50%": 34, "90%": 75}, "percent_of_heat_by_frequency_cm-1": {"0 to 40": 64, "40 to 60": 21, "60 to 80": 7, "80 to 100": 2, "100 to 120": 2, "120 to 140": 1, "over 140": 4}, "percent_of_heat_by_branch": {"1": 31, "2": 26, "3": 25, "4": 3, "5": 1, "6": 1, "7 to 72": 13}, "modes_that_carry_the_most_heat": [{"branch": 3, "at": "q = (0, 0, 1/9)", "equivalent_wavevectors": 2, "frequency_cm-1": 26, "speed_km_per_s": 4.3, "lifetime_ps": 66, "percent_of_heat": 8.5}, {"branch": 1, "at": "q = (1/5, 0, 1/9)", "equivalent_wavevectors": 12, "frequency_cm-1": 23, "speed_km_per_s": 2.2, "lifetime_ps": 35, "percent_of_heat": 7.4}, {"branch": 3, "at": "q = (1/5, 0, 1/9)", "equivalent_wavevectors": 12, "frequency_cm-1": 43, "speed_km_per_s": 3.5, "lifetime_ps": 14, "percent_of_heat": 7.3}, {"branch": 3, "at": "q = (1/5, 0, 0)", "equivalent_wavevectors": 6, "frequency_cm-1": 34, "speed_km_per_s": 3.7, "lifetime_ps": 20, "percent_of_heat": 7.2}, {"branch": 2, "at": "q = (1/5, 0, 1/9)", "equivalent_wavevectors": 12, "frequency_cm-1": 26, "speed_km_per_s": 2.4, "lifetime_ps": 23, "percent_of_heat": 6.1}, {"branch": 2, "at": "q = (1/5, 0, 0)", "equivalent_wavevectors": 6, "frequency_cm-1": 22, "speed_km_per_s": 2.6, "lifetime_ps": 31, "percent_of_heat": 6.0}, {"branch": 1, "at": "q = (1/5, 0, 0)", "equivalent_wavevectors": 6, "frequency_cm-1": 21, "speed_km_per_s": 2.5, "lifetime_ps": 33, "percent_of_heat": 5.5}, {"branch": 1, "at": "q = (1/5, 0, 2/9)", "equivalent_wavevectors": 12, "frequency_cm-1": 34, "speed_km_per_s": 2.3, "lifetime_ps": 19, "percent_of_heat": 3.4}], "heat_capacity_weighted_anharmonic_linewidth_percent_of_frequency": 2.4, "cubic_forces_at_classical_thermal_displacements_percent_of_harmonic": 17, "four_phonon_percent_of_heat_carrying_phonons_scattering": 5, "tunnelling_percent_of_conductivity": 11}, "structure": {"cell": {"a": 9.771, "c": 6.157}, "sites": [["Gd", "6c", 0.1519, 0.3787, 0], ["Mn", "2a", 0, 0, 0.3163], ["Ga", "2b", "1/3", "2/3", 0.4237], ["S", "2b", "1/3", "2/3", 0.7886], ["S", "6c", 0.0917, 0.5718, 0.2677], ["S", "6c", 0.1022, 0.2407, 0.5816]], "relaxed_in": "r²SCAN", "starting_structure": "a calculated one from the Materials Project"}, "ground_state": {"method": "r²SCAN", "program": "dft", "energy_above_hull_meV_per_atom": 1, "magnetic_order": "antiferromagnetic"}, "notes_on_the_results": {"notes": ["The forces are those of the antiferromagnetic state that was calculated, at 0 K. Its spins then have less symmetry than the crystal, so the fit averages the force constants over their domains, and misses the harmonic forces by 0.5%. Heat that the spins carry is left out, and so is their scattering of phonons. That scattering would lower the lattice's part, above all where the spins are disordered. In our test at 300 K, MnF₂, MnO and MnTe, and NiO and Fe₂O₃ with a U, came out at 0.7 to 1.4 times their measured conductivities, but Cr₂O₃ at 3.4 times.", "The conductivity would be 4% higher without four-phonon scattering, and unchanged in the relaxation-time approximation.", "Our own correction for the longest sound waves, which phono3py's mesh samples poorly, gives 18% of the conductivity.", "The grains' walls are taken to scatter every phonon. The conductivity in grains includes 0.20 W/(m K) of tunnelling, which was calculated again with the walls' scattering added to the modes' widths. The values by axis within one grain include tunnelling.", "Tunnelling isn't calculated again for the mean values without four-phonon scattering and with one isotope of each element, but is held at 0.20 W/(m K).", "By the fitted force constants, the lowest optical mode at Γ is 48 cm⁻¹, moving the atoms mostly perpendicular to c, with 88% of its kinetic energy on Gd and 11% on S; and the lowest mode of the waves that double the cell, at M, is 42 cm⁻¹, moving the atoms mostly perpendicular to c, with 74% of its kinetic energy on Gd and 18% on S (11% on S2). A mode can be low because its atoms are heavy, so these shares needn't show which atom is held most loosely.", "A separate calculation of its harmonic spectrum, by frozen waves, found no imaginary mode at its own wavevectors.", "The remaining notes are on the crystal's structure and ground state.", "Without a U, the gap in r²SCAN of a compound with moments on an open d shell can be several times too narrow."]}, "run_times": {"this_property": ["Drawing of randomly displaced supercells: 3 s on 4 vCPUs (AMD EPYC).", "r²SCAN single point, 32 runs (spin-polarised): from 67 s (144 atoms, 2 k-points) to 4.4 min (240 atoms, 2 k-points) on 16 vCPUs, summing to 76 min.", "r²SCAN single point, 2 runs (240 atoms, 2×2×2 k-mesh, spin-polarised): 8.8 to 13 min each on 32 vCPUs (Intel Xeon).", "PBEsol+U single point, 2 runs (48 atoms, spin-polarised): 21 s (12 k-points) and 74 s (48 k-points) on 16 vCPUs (AMD EPYC).", "PBEsol+U relaxation (48 atoms, 12 k-points, spin-polarised, 7 steps): 47 s on 16 vCPUs (AMD EPYC).", "PBEsol+U single point with band energies, 3 runs (48 atoms, 48 k-points, spin-polarised): from 67 s (bands at 9 k-points) to 2.6 min (bands at 46 k-points) on 16 vCPUs (AMD EPYC), summing to 6.2 min.", "PBEsol+U DFPT permittivity and Born charges with their ground state (48 atoms, 30 k-points, further k-points of its own for the field's response, spin-polarised): 6.4 min on 16 vCPUs (AMD EPYC).", "phono3py and FourPhonon, phonon Boltzmann transport with three-phonon scattering and randomly sampled four-phonon processes, after a fit of force constants to given forces (24 atoms, 225 three-phonon q-points): 3.5 min on 16 vCPUs (AMD EPYC).", "Together these used 37 vCPU-hours."]}}